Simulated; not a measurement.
{"formula": "Cs4PuO5", "space_group": "I4", "property": "relaxed structure and formation energy", "method": {"name": "r²SCAN+rVV10", "program": "dft", "known_error": "On compounds of Pa to Cm in our tests, with or without rVV10, it missed over 50 measured formation enthalpies by 0.07 to 0.08 eV per atom and 147 volumes by 2.2% on average."}, "notes": ["A learned potential took the relaxation's first steps, and DFT finished it. No distortion of lower symmetry was looked for, except any that an order of spins or orbitals brings, so the crystal may be unstable against one.", "The values with spin–orbit coupling rest on a further run, with no atom moved and the spins started along c. All the others leave it out. With Pa to Cm we haven't tested the coupling's effect on the formation energy against measurement, and it can differ much between functionals and between programs.", "The hull is built from a list of measured and predicted phases of these elements, in the same method. Most of those were relaxed by a learned potential and then loosely by DFT, which in a few left the potential's cell as it was.", "In our tests the cohesive energies of Th to Cm missed by up to 1 eV per atom.", "The density takes Pu's mass number as 244.", "A label such as O1 counts that element's sites, in the structure's order.", "The formation energy is relative to bcc Cs, distorted δ-Pu (not its usual form, antiferromagnetic in r²SCAN+rVV10, unlike the real metal) and O₂ molecules.", "Our list of phases has no other structure of this formula, so none was compared.", "A partly filled 5f shell has several states in r²SCAN, and a calculation can end in one that is up to 0.1 eV per atom above the lowest, with another gap and another ranking of the magnetic orders.", "The moments on plutonium are the spins alone, without the orbital moment, which opposes the spin and is usually as large or larger. The real moments on plutonium, and their order, may be quite different, or they may vanish.", "Plutonium has no stable isotope, so this crystal is radioactive.", "Its gap is called direct or indirect in the zone of the magnetic cell, which is twice as large as the crystal's primitive cell and folds its bands. r²SCAN puts the filled 5f levels of plutonium too high and the empty ones too low, so the real gap may be much wider than r²SCAN's, as it was by 1.5 to 2 eV in our tests of three dioxides.", "r²SCAN+rVV10 can choose the wrong magnetic order, or give one to a crystal that really has none."], "structure": {"cell": {"a": 8.84, "c": 5.983}, "sites": [["Cs", "8c", 0.0892, 0.3001, 0], ["Pu", "2a", 0, 0, 0.4775], ["O", "2a", 0, 0, 0.1329], ["O", "8c", 0.0762, 0.2115, 0.503]], "relaxed_in": "r²SCAN+rVV10", "before_relaxation": {"source": "a calculated one from the Alexandria database", "space_group": "I4", "cell": {"a": 9.081, "c": 6.202}, "sites": [["Cs", "8c", 0.1013, 0.2945, 0], ["Pu", "2a", 0, 0, 0.4723], ["O", "2a", 0, 0, 0.1395], ["O", "8c", 0.0705, 0.2098, 0.5006]]}}, "values": {"formation_energy_eV_per_atom": -2.18, "energy_above_hull_meV_per_atom": 15, "cohesive_energy_eV_per_atom": 4.29, "band_gap_eV": 1.34, "gap_is_direct": true, "least_direct_gap_eV": 1.34, "density_g_per_cm3": 6.08, "volume_Å3_per_atom": 23.38, "magnetic_order": "antiferromagnetic", "kind_of_order_is_decided_in_this_method": true, "net_moment_μB_per_formula_unit": 0.0, "formation_energy_with_spin_orbit_eV_per_atom": -2.231, "band_gap_with_spin_orbit_eV": 1.26, "dimensions_of_bonding": 3, "is_polar": true, "nearest_neighbours_Å": {"Pu–O": 1.99, "Cs–O": 2.88}, "neighbours": {"Cs": "6 O (5 at 2.88 to 3.11 and 1 at 3.51 Å)", "Pu": "5 O (4 at 1.99 and 1 at 2.06 Å) [PuO₅ square pyramid]", "O1": "1 Pu at 2.06 Å and 4 Cs at 2.88 Å", "O2": "1 Pu at 1.99 Å and 5 Cs (4 at 2.96 to 3.11 and 1 at 3.51 Å)"}, "shortest_distances_of_other_pairs_Å": {"Cs–Cs": 3.87, "Cs–Pu": 3.98}, "lowest_mixture_of_other_formulas": [{"formula": "Cs5PuO6", "space_group": "C2/m", "share_of_atoms": 0.6, "formation_energy_eV_per_atom": -2.122, "structure_is_from": "Alexandria"}, {"formula": "Cs6PuO6", "space_group": "R-3", "share_of_atoms": 0.325, "formation_energy_eV_per_atom": -2.0, "structure_is_by_analogy": true}, {"formula": "PuO2", "space_group": "Fm-3m", "share_of_atoms": 0.075, "formation_energy_eV_per_atom": -3.627, "structure_is_from": "the Materials Project"}], "energy_above_that_mixture_meV_per_atom": 15}, "notes_on_the_results": {"notes": ["The relaxed crystal is itself among the listed phases, one from Alexandria."]}, "run_times": {"relaxation_and_ground_state": ["The learned potential PET-OMat, first guess at the structure, which DFT may not use (10 atoms): 8 s on 4 vCPUs (Intel Xeon).", "r²SCAN+rVV10 single point, 5 runs: from 10 s (10 atoms, 32 k-points, light settings) to 89 s (10 atoms, 45 k-points, spin-polarised) on 4 vCPUs (Intel Xeon), summing to 4.2 min.", "r²SCAN+rVV10 single point, 8 runs (spin-polarised): from 20 s (20 atoms, 16 k-points, light settings) to 2.5 min (20 atoms, 128 k-points) on 16 vCPUs, summing to 6.0 min.", "r²SCAN+rVV10 relaxation (10 atoms, 45 k-points, spin-polarised, 7 steps): 83 s on 16 vCPUs (AMD EPYC).", "r²SCAN+rVV10 single point with band energies, 3 runs (20 atoms, spin-polarised): from 43 s (18 k-points, bands at 13 k-points) to 3.0 min (128 k-points, bands at 90 k-points) on 16 vCPUs (AMD EPYC), summing to 5.4 min.", "r²SCAN+rVV10+SOC single point with band energies (20 atoms, 18 k-points, bands at 13 k-points): 4.6 min on 16 vCPUs (Intel Xeon).", "Together these used 4.9 vCPU-hours."]}}